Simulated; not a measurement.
{"formula": "Y3Co6Ga2", "space_group": "Im-3m", "property": "magnetic ground state among collinear orders", "method": {"name": "r²SCAN", "program": "dft", "known_error": "On metals of V to Ni other than oxides and halides in our tests, it told rightly whether a magnet has a net moment or is an antiferromagnet in 82 of 96, made strong magnets' net moments 14% too large on average, and gave moments to 13 of 22 that have no magnetic order. Its competing phases and elements may have used any of our builds. Put on one zero, their energies agreed within 0.13 meV per atom in nine of ten, but about one magnetic run in fifty ended in another state."}, "notes": ["The moments are spins alone, and a site's is that within a sphere whose radius is about 0.4 of its atom's shortest bond.", "Moments that are too large can reverse the polarisation's sign, as they do in iron.", "r²SCAN puts the magnetic metals Cr, Fe and Co too low in energy beside many of their compounds, so one that has been made can seem unstable, most of all where that element is among its competing phases.", "In our tests r²SCAN made most magnetic metals' net moments too large, a few by over half. A weak moment can be several times too large, and even a large one may not be real."], "caution": "Some of these results are doubtful; see the notes after them.", "structure": {"cell": {"a": 8.897}, "sites": [["Y", "12e", 0.2855, 0, 0], ["Co", "24h", 0, 0.3379, 0.3379], ["Ga", "8c", 0.25, 0.25, 0.25]], "relaxed_in": "r²SCAN", "starting_structure": "a guess, made by putting other elements into another crystal's structure, and relaxing or resizing it with learned potentials"}, "values": {"magnetic_order": "ferromagnetic", "kind_of_order_is_decided_in_this_method": true, "net_moment_μB_per_formula_unit": 7.42, "magnetisation_T": 0.49, "site_moments_μB": {"Y": -0.13, "Co": 1.5, "Ga": -0.04}, "spin_polarisation_at_fermi_level_percent": -56, "list_of_orders": [{"order": "parallel spins", "energy_meV_per_magnetic_atom": 0}, {"order": "spins opposed in 1/4 of the Co–Co pairs at 2.57 Å, 1/3 at 2.88 Å and half at 4.25 Å", "energy_meV_per_magnetic_atom": 53}, {"order": "spins opposed in 1/3 of the Co–Co pairs at 2.57 Å, half at 2.88 Å and 2/3 at 4.25 Å", "energy_meV_per_magnetic_atom": 64}, {"order": "spins opposed in 1/3 of the Co–Co pairs at 2.57 Å, half at 2.88 Å and 1/3 at 4.25 Å", "energy_meV_per_magnetic_atom": 69}, {"order": "spins opposed in all of the Co–Co pairs at 2.57 Å, none at 2.88 Å and none at 4.25 Å", "energy_meV_per_magnetic_atom": 250}]}, "ground_state": {"method": "r²SCAN", "program": "dft", "energy_above_hull_meV_per_atom": 75}, "notes_on_the_results": {"notes": ["By their coarse meshes of k-points, the list's energies can be several meV off.", "The polarisation is averaged over about 0.1 eV, and is negative since it favours the minority spin.", "This is the lowest state found from 12 collinear starts. The list's distances and energies, per Co, are from rougher runs with fewer k-points, on the structure relaxed from parallel spins. With the two compared states relaxed and with the full k-points, the best other state of short period (spins opposed in 1/3 of the pairs at 2.57 Å, half at 2.88 Å and 2/3 at 4.25 Å) lies 51 meV per Co higher. An order that turns over less often, as with two layers up and two down, or unevenly, as with one spin in four, lies closer to parallel spins, at +44 meV per Co with the full k-points, but isn't counted as the best other state. The list leaves out further states, from +75 up."]}}